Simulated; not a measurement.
{"formula": "Sr5MgAg2", "space_group": "I4/mcm", "property": "electric field gradients and quadrupole couplings", "method": {"name": "r²SCAN", "program": "dft", "known_error": "In our tests on 74 crystals, 83 quadrupole couplings of various elements lay typically 10% from the measured ones, and within 25% four times in five, though small ones can be far off."}, "notes": ["The gradients are for atoms at rest. Vzz is the tensor's principal value of largest size. A coupling is the size of eQVzz/h, for the isotope's tabulated quadrupole moment Q (Stone, IAEA, INDC(NDS)-0833, 2021). A site's number counts its element's sites in the structure's order."], "caution": "Some of these results are doubtful; see the notes after them.", "structure": {"cell": {"a": 8.728, "c": 16.123}, "sites": [["Sr", "4c", 0, 0, 0], ["Sr", "16l", 0.1668, 0.6668, 0.1387], ["Mg", "4a", 0, 0, 0.25], ["Ag", "8h", 0.3798, 0.8798, 0]], "relaxed_in": "r²SCAN", "starting_structure": "a calculated one from the Alexandria database"}, "values": {"sites": {"Sr1": {"Vzz_1e21_V_per_m2": 1.19, "asymmetry": 0.0, "isotope": "87Sr", "quadrupole_coupling_size_MHz": 8.74, "highest_NQR_line_MHz": 1.46}, "Sr2": {"Vzz_1e21_V_per_m2": 0.76, "asymmetry": 0.13, "isotope": "87Sr", "quadrupole_coupling_size_MHz": 5.64, "highest_NQR_line_MHz": 0.939}, "Mg": {"Vzz_1e21_V_per_m2": -0.38, "asymmetry": 0.0, "Vzz_axis": "along c", "isotope": "25Mg", "quadrupole_coupling_size_MHz": 1.81, "highest_NQR_line_MHz": 0.544}, "Ag": {"Vzz_1e21_V_per_m2": -3.96, "asymmetry": 0.46}}}, "ground_state": {"method": "r²SCAN", "program": "dft", "energy_above_hull_meV_per_atom": 0, "magnetic_order": "none"}, "notes_on_the_results": {"notes": ["At Sr1, Sr2 and Ag, a coarser mesh of k-points may change the gradient by up to a quarter, or by 0.04 × 10²¹ V/m² where it is small."]}, "run_times": {"this_property": ["r²SCAN single point with electric field gradients (16 atoms, 392 k-points): 18 s on 16 vCPUs (AMD EPYC).", "r²SCAN single point with electric field gradients (16 atoms, 147 k-points): 29 s on 4 vCPUs (AMD EPYC).", "Together these used 6.7 vCPU-minutes."]}}